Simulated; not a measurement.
{"formula": "Pd3Pt12Zn", "space_group": "P4/mmm", "property": "relaxed structure and formation energy", "method": {"name": "r²SCAN", "program": "dft", "known_error": "On alloys and other crystals with few anions or none in our tests, it missed measured formation enthalpies by 0.05 eV per atom and volumes by 1.5% on average. Its competing phases and elements may have used any of our builds. Put on one zero, their energies agreed within 0.13 meV per atom in nine of ten, but about one magnetic run in fifty ended in another state."}, "notes": ["A learned potential took the relaxation's first steps, and DFT finished it. No distortion of lower symmetry was looked for, except any that an order of spins or orbitals brings, so the crystal may be unstable against one.", "The values with spin–orbit coupling rest on a further run, with no atom moved and the spins started along c. All the others leave it out.", "The hull is built from a list of measured and predicted phases of these elements, in the same method. Most of those were relaxed by a learned potential and then loosely by DFT, which in a few left the potential's cell as it was.", "In our tests the cohesive energies of 22 transition metals missed by 0.4 eV per atom on average, and a compound carries its elements' errors in proportion.", "The states at the Fermi level are averaged over about 0.1 eV.", "A label such as Pd1 counts that element's sites, in the structure's order.", "The formation energy is relative to fcc Pd (ferromagnetic in r²SCAN, unlike the real metal; the moments lower that metal by about 10 meV per Pd atom), fcc Pt and hcp Zn.", "Our list of phases has no other structure of this formula, so none was compared."], "caution": "Some of these results are doubtful; see the notes after them.", "values": {"formation_energy_eV_per_atom": -0.122, "energy_above_hull_meV_per_atom": 2, "cohesive_energy_eV_per_atom": 5.24, "band_gap_eV": 0.0, "states_at_fermi_level_per_eV_per_atom": 1.33, "unenhanced_sommerfeld_coefficient_mJ_per_K2_per_mol_of_atoms": 3.13, "density_g_per_cm3": 18.78, "volume_Å3_per_atom": 15.06, "magnetic_order": "ferromagnetic", "kind_of_order_is_decided_in_this_method": false, "net_moment_μB_per_formula_unit": 1.68, "formation_energy_with_spin_orbit_eV_per_atom": -0.117, "band_gap_with_spin_orbit_eV": 0.0, "dimensions_of_bonding": 3, "is_polar": false, "nearest_neighbours_Å": {"Pt–Pt": 2.74, "Pt–Zn": 2.74, "Pd–Pt": 2.77}, "neighbours": {"Pd1 and Pd2": "12 Pt at 2.77 to 2.80 Å [cuboctahedron]", "Pt1, Pt3 and Pt4": "4 Pd at 2.77 to 2.78 Å and 8 Pt at 2.77 to 2.79 Å [cuboctahedron]", "Pt2": "8 Pt at 2.74 Å and 4 Zn at 2.77 Å [cuboctahedron]", "Pt5": "8 Pt (2 at 2.74, 4 at 2.77 and 2 at 2.79 Å), 2 Zn at 2.74 Å and 2 Pd at 2.80 Å [cuboctahedron]", "Zn": "12 Pt (8 at 2.74 and 4 at 2.77 Å) [cuboctahedron]"}, "shortest_distances_of_other_pairs_Å": {"Pd–Zn": 3.91, "Pd–Pd": 3.92, "Zn–Zn": 3.92}, "lowest_mixture_of_other_formulas": [{"formula": "Pd2Pt9Zn", "space_group": "P4/mmm", "share_of_atoms": 0.75, "formation_energy_eV_per_atom": -0.155, "structure_is_from": "Alexandria"}, {"formula": "PdPt3", "space_group": "Cmmm", "share_of_atoms": 0.25, "formation_energy_eV_per_atom": -0.03, "structure_is_from": "Alexandria"}], "energy_above_that_mixture_meV_per_atom": 2}, "structure": {"cell": {"a": 3.918, "c": 15.703}, "sites": [["Pd", "1a", 0, 0, 0], ["Pd", "2g", 0, 0, 0.2509], ["Pt", "1c", 0.5, 0.5, 0], ["Pt", "1d", 0.5, 0.5, 0.5], ["Pt", "2h", 0.5, 0.5, 0.2521], ["Pt", "4i", 0, 0.5, 0.1253], ["Pt", "4i", 0, 0.5, 0.3783], ["Zn", "1b", 0, 0, 0.5]], "relaxed_in": "r²SCAN", "before_relaxation": {"source": "a calculated one from the Alexandria database", "space_group": "P4/mmm", "cell": {"a": 3.94, "c": 15.929}, "sites": [["Pd", "1a", 0, 0, 0], ["Pd", "2g", 0, 0, 0.2513], ["Pt", "1c", 0.5, 0.5, 0], ["Pt", "1d", 0.5, 0.5, 0.5], ["Pt", "2h", 0.5, 0.5, 0.2521], ["Pt", "4i", 0, 0.5, 0.1255], ["Pt", "4i", 0, 0.5, 0.378], ["Zn", "1b", 0, 0, 0.5]]}}, "notes_on_the_results": {"notes": ["The relaxed crystal is itself among the listed phases, one from Alexandria.", "The magnetic order is undecided, since the lowest states are too close to rank with confidence. DFT often gives a metal weak moments that the real one lacks, so this one's may not be real.", "Its states at the Fermi level have no value with spin–orbit coupling, since the ground state and the further runs with it and without it don't all have the same net moment, which may or may not be the coupling's doing.", "The moments vanish in a run with spin–orbit coupling, so the magnetic order that is given may exist only without it."]}, "run_times": {"relaxation_and_ground_state": ["The learned potential PET-MAD, first guess at the structure, which DFT may not use (16 atoms): 18 s on 4 vCPUs (AMD EPYC).", "r²SCAN single point, 4 runs (16 atoms): from 17 s (243 k-points, light settings) to 41 s (200 k-points, spin-polarised, light settings) on 4 vCPUs (Intel Xeon), summing to 1.9 min.", "r²SCAN single point, 26 runs: from 12 s (16 atoms, 243 k-points, spin-polarised, light settings) to 2.8 min (32 atoms, 576 k-points, spin-polarised) on 16 vCPUs, summing to 23 min.", "r²SCAN relaxation, 6 runs: from 32 s (16 atoms, 196 k-points, spin-polarised, 5 steps) to 2.6 min (32 atoms, 576 k-points, spin-polarised, 4 steps) on 16 vCPUs, summing to 6.9 min.", "r²SCAN single point with band energies (16 atoms, 1,152 k-points, bands at 111 k-points, spin-polarised): 58 s on 16 vCPUs (Intel Xeon).", "r²SCAN single point with density of states (16 atoms, 98 k-points, 784-point k-mesh for the density of states, spin-polarised): 35 s on 16 vCPUs (Intel Xeon).", "r²SCAN+SOC single point with density of states, 2 runs (16 atoms, 98 k-points, 784-point k-mesh for the density of states): 1.8 to 2.4 min each on 16 vCPUs (Intel Xeon).", "r²SCAN+SOC single point with density of states (16 atoms, 98 k-points, 784-point k-mesh for the density of states): 27 min on 16 vCPUs (Intel Xeon).", "Together these used 17 vCPU-hours."]}}